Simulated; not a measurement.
{"formula": "HgSb2S4", "space_group": "C2/m", "property": "spin–orbit splittings at the band edges", "method": {"name": "r²SCAN with spin–orbit coupling", "program": "dft", "known_error": "In our tests on 11 semiconductors with no atom heavier than tellurium, r²SCAN's split-off energies were typically 5% under the measured ones (in Carrier and Wei, arXiv:cond-mat/0403409), while its gaps are usually too narrow, and its spin splittings have had only one test against measurement (Sakano et al., arXiv:1205.3005)."}, "notes": ["The bands, and so the gap, were made self-consistent with spin–orbit coupling, with no atom moved.", "The crystal has an inversion, which with time reversal keeps every level twofold, so no band's spins are split.", "Coordinates of k are in the reciprocal axes of the conventional cell.", "The remaining notes are on the crystal's structure and ground state.", "The gap in r²SCAN+rVV10 is typically 20 to 30% too narrow, by our tests."], "values": {"r²SCAN_gap_without_the_coupling_eV": 1.36, "r²SCAN_gap_with_the_coupling_eV": 1.34, "valence_top_at": "zone-boundary point k = (1, 0, −0.5)", "conduction_bottom_at": "zone-boundary point k = (1, 0, 0)", "valence_spin_splitting_meV": 0, "valence_spin_splitting_coefficient_α_eV_Å": 0, "conduction_spin_splitting_meV": 0, "conduction_spin_splitting_coefficient_α_eV_Å": 0}, "structure": {"cell": {"a": 14.534, "b": 3.938, "c": 13.705, "beta": 116.98}, "sites": [["Hg", "2a", 0, 0, 0], ["Hg", "2c", 0, 0, 0.5], ["Sb", "4i", 0.2315, 0, 0.3698], ["Sb", "4i", 0.3462, 0, 0.1307], ["S", "4i", 0.0115, 0, 0.8332], ["S", "4i", 0.1543, 0, 0.6645], ["S", "4i", 0.3071, 0, 0.9354], ["S", "4i", 0.3624, 0, 0.565]], "relaxed_in": "r²SCAN+rVV10", "starting_structure": "a calculated one from the Open Quantum Materials Database"}, "ground_state": {"method": "r²SCAN+rVV10", "program": "dft", "energy_above_hull_meV_per_atom": 2, "magnetic_order": "none"}, "notes_on_the_results": {"notes": ["Without the coupling, neither edge is a threefold level that lies clear of the other bands, so no split-off energy is given."]}, "run_times": {"this_property": ["r²SCAN single point (14 atoms, 36 k-points): 15 s on 4 vCPUs (Intel Xeon).", "r²SCAN single point (14 atoms, 135 k-points): 10 s on 16 vCPUs (Intel Xeon).", "r²SCAN single point with band energies, 2 runs (14 atoms, 36 k-points): 15 s (bands at 43 k-points) and 16 s (bands at 99 k-points) on 16 vCPUs (Intel Xeon).", "r²SCAN single point with band energies, 2 runs (14 atoms, 36 k-points, bands at 15 k-points): 15 to 27 s each on 4 vCPUs (Intel Xeon).", "r²SCAN+SOC single point with band energies (14 atoms, 36 k-points, with a search for the band edges over many further k-points): 24 s on 16 vCPUs (Intel Xeon).", "Together these used 21 vCPU-minutes."]}}